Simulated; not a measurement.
{"formula": "YFe6Sn6", "space_group": "P6/mmm", "property": "orbital make-up of the electronic states", "method": {"name": "r²SCAN, with Löwdin's projections of the states", "program": "our DFT code", "known_error": "In our tests on 61 crystals, our DFT code and VASP agreed within 0.05 eV on a centre and 1 point on a share nine times in ten, but another choice of orbitals often changes a share by 10 to 60% of itself, and typically moves a centre by 0.1 eV, or by 0.3 for an early metal's d and 0.7 for a metal's p."}, "notes": ["Our DFT code projects the states on free atoms' orbitals, made orthogonal by Löwdin's method, and our own script averages over energy, so counts and shares are approximate.", "A shell's centre is the mean energy of the middle 80% of its filled states, over all its element's atoms, and its marks are the means around their 10% and 90% points. Its count includes its share of the bonds, so a formally empty shell has one too.", "Energies are from the Fermi level, and states are counted down to −12 eV, or −17 for Y 4d, Sn 5s and Sn 5p. A shell may have gaps between its marks, so its centre is a mean and needn't be a level. Weight in a distant band can pull a mark far out, and the centre too.", "Densities of states are of both spins, and are converged to about 5%, except beside narrow peaks and in dips. Those at the Fermi level are averaged over about 0.1 eV, so beside a steep edge they take in its tail.", "The rest of the states lies in shells that aren't named, such as most elements' outer s, or in no orbital, as between the atoms. Most metals' empty p shells aren't projected on, so their neighbours' counts and shares take in part of that weight.", "The d shell of Y is wide enough to take in part of the neighbours' states, so its weight in the filled states and at the Fermi level can be too high.", "These states are calculated without spin–orbit coupling, which would split Sn 5p.", "The remaining notes are on the crystal's structure and ground state.", "r²SCAN puts the magnetic metals Cr, Fe and Co too low in energy beside many of their compounds, so one that has been made can seem unstable, most of all where that element is among its competing phases. r²SCAN puts grey tin, the reference for Sn, about 0.1 eV per atom too far below white tin, the metal (against the real difference in Mehl et al., arXiv:2010.07168). So a metal's formation energy can be about 0.1 eV too high for each Sn atom, as our fit to measured intermetallics also finds, with a wide scatter. That changes its energy above the hull only where elemental Sn is a competing phase.", "r²SCAN can give a metal moments that are too large, or that the real one lacks, and can choose the wrong order."], "values": {"filled_shells": {"Y 4d": {"electrons_per_atom": 2.5, "centre_eV": -2.84, "lower_mark_eV": -7.8, "upper_mark_eV": -0.6}, "Fe 3d": {"electrons_per_atom": 6.8, "centre_eV": -2.9, "lower_mark_eV": -4.6, "upper_mark_eV": -1.0}, "Sn 5s": {"electrons_per_atom": 1.4, "centre_eV": -8.07, "lower_mark_eV": -10.8, "upper_mark_eV": -3.4}, "Sn 5p": {"electrons_per_atom": 2.9, "centre_eV": -3.79, "lower_mark_eV": -7.9, "upper_mark_eV": -1.2}}, "states_at_the_fermi_level_per_eV_per_atom": 0.43, "mean_states_per_eV_per_atom_in_ranges_from_the_fermi_level": {"−1.5 to 0 eV": 0.66, "−0.3 to 0 eV": 0.3, "0 to 0.3 eV": 0.45, "0 to 1.5 eV": 0.83}, "shares_at_the_fermi_level_percent": {"Fe 3d": 58, "Sn 5p": 18, "Y 4d": 14, "Sn 5s": 4, "the rest": 6}, "states_at_the_fermi_level_per_eV_per_atom_of_its_element": {"Y 4d": 0.77, "Fe 3d": 0.55, "Sn 5s": 0.038, "Sn 5p": 0.17}}, "structure": {"cell": {"a": 5.421, "c": 8.954}, "sites": [["Y", "1a", 0, 0, 0], ["Fe", "6i", 0.5, 0, 0.2474], ["Sn", "2c", "1/3", "2/3", 0], ["Sn", "2d", "1/3", "2/3", 0.5], ["Sn", "2e", 0, 0, 0.3367]], "relaxed_in": "r²SCAN", "starting_structure": "a guess, made by putting other elements into another crystal's structure, and relaxing or resizing it with learned potentials"}, "ground_state": {"method": "r²SCAN", "program": "our DFT code", "energy_above_hull_meV_per_atom": 71, "magnetic_order": "antiferromagnetic"}, "notes_on_the_results": {"notes": ["Within 1.5 eV of the Fermi level the density of states, per eV and atom and averaged over about 0.1 eV, is highest (1.42) at +1.20 eV. Within 1.5 eV of the Fermi level it is lowest (0.26) at −0.20 eV."]}, "run_times": {"this_property": ["Our DFT code, r²SCAN single point with density of states (13 atoms, 256 k-points, 1,568-point k-mesh for the density of states, spin-polarised): 2.7 min on 16 vCPUs (Intel Xeon)."]}}